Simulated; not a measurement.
{"formula": "HfTiN2", "space_group": "R-3m", "property": "surface energy and work function", "of": {"face": "(1 0 -1 1)", "termination": "half a plane of Ti, with N at 0.67 Å beneath it as cut"}, "method": {"name": "r²SCAN on a slab", "program": "dft", "known_error": "In our r²SCAN tests, work functions were 0.2 eV too low on average and up to 0.7 (37 faces of 16 crystals), and five elements' mean surface energies within 21% of measurement; compounds' are untested."}, "notes": ["The surface stress is rough: in our test on one face of a metal, it went from 0.8 to 1.9 N/m with the mesh and the thickness.", "The cut leaves half of one plane on each side, and a face that ends in a whole plane can have very different values.", "The slab is bare and stoichiometric. A learned potential (PET-OMat) chose its cut and starting positions, from which r²SCAN relaxed it. A reconstruction may have been missed, and no other thickness was tried.", "The values leave out spin–orbit coupling."], "structure": {"cell": {"a": 3.119, "c": 15.106}, "sites": [["Hf", "3a", 0, 0, 0], ["Ti", "3b", 0, 0, 0.5], ["N", "6c", 0, 0, 0.2474]], "relaxed_in": "r²SCAN", "starting_structure": "a calculated one from the Materials Project", "slab": {"atoms": 48, "thickness_A": 16.0, "surface_cell": {"a": 5.35, "b": 6.24, "gamma": 73.0}}}, "values": {"surface_energy_J_per_m2": 2.41, "work_function_eV": 3.42, "tensile_surface_stress_averaged_over_directions_N_per_m": 0.6, "outer_atoms_move_out_from_slab_middle_A": {"Ti": -0.33}}, "ground_state": {"method": "r²SCAN", "program": "dft", "energy_above_hull_meV_per_atom": 41, "magnetic_order": "none"}, "notes_on_the_results": {"notes": ["The cut breaks 18.8 Hf–Ti (3.10 Å), 18.8 Ti–N (2.18 Å), 18.8 Ti–Ti (3.12 Å), 12.5 Hf–Hf (3.12 Å) and 12.5 Hf–N (2.22 Å) bonds per nm², for the two new faces together.", "Another cut of this face gives 2.46 J/m², as the mean of its two sides."]}, "run_times": {"this_property": ["The learned potential PET-OMat, first guess at the structure, which DFT may not use (4 atoms): 7 s on 4 vCPUs (Intel Xeon).", "The learned potential PET-OMat, screening and relaxations of candidate slabs, 3 runs (at most 112 atoms): from 27 s (1 face) to 54 s (12 faces) on 16 vCPUs, summing to 1.9 min.", "r²SCAN relaxation in a fixed cell (28 atoms, 72 k-points, cell with vacuum, 6 steps): 4.2 min on 4 vCPUs (AMD EPYC 7R13).", "r²SCAN single point, 2 runs: 66 s (4 atoms, 4,860 k-points) and 79 s (28 atoms, 162 k-points, cell with vacuum) on 4 vCPUs.", "r²SCAN relaxation in a fixed cell, 3 runs (cell with vacuum): from 25 s (24 atoms, 84 k-points, 5 steps) to 80 s (48 atoms, 42 k-points, 6 steps) on 16 vCPUs (AMD EPYC), summing to 2.9 min.", "r²SCAN single point, 5 runs: from 31 s (24 atoms, 180 k-points, cell with vacuum) to 93 s (48 atoms, 99 k-points, cell with vacuum) on 16 vCPUs (AMD EPYC), summing to 4.3 min.", "r²SCAN single point (4 atoms, 4,950 k-points): 48 s on 4 vCPUs (AMD EPYC).", "Together these used 2.9 vCPU-hours.", "These runs were for 4 cuts of its faces together."]}}